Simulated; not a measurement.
{"formula": "Hf4O", "space_group": "Fdd2", "property": "optical response and colour of a metal", "method": {"name": "r²SCAN", "program": "dft", "known_error": "In our tests on 21 metals, its reflectance near 633 nm missed the measured one by 4 percentage points in the median, but by 19 to 28 in copper, TiN and AuAl₂, and in an earlier test by 38 in VN."}, "notes": ["The spectrum is that of independent particles, without local fields or spin–orbit coupling. The free electrons' damping isn't calculated, but taken as 0.1 eV. The transitions between bands are smeared by 0.1 eV, and their lifetimes, which would smooth peaks and dips, are left out.", "A reflectance is a flat surface's at normal incidence, and the colour is that of its mirror reflection in daylight. They and ε are means over polarisations. The film is free-standing and has that mean ε, and the sunlight is AM1.5G. The sphere is far smaller than the wavelength, and a value for a range is a mean over photon energy.", "The lowest plasmon is taken as the first energy at which ε₁ rises through zero with an ε₂ under 2, or under 5 if that zero is sharp. The strongest peak of energy loss can lie far higher. Over 8 eV ε₁ often grazes zero, so the plasmon can be many eV wide, and another zero could have counted. Its energy hasn't been tested against measurement."], "structure": {"cell": {"a": 10.141, "b": 11.18, "c": 6.442}, "sites": [["Hf", "16b", 0.1228, 0.1674, 0], ["Hf", "16b", 0.1236, 0.165, 0.5053], ["O", "8a", 0, 0, 0.4972]], "relaxed_in": "r²SCAN", "starting_structure": "a calculated one from the Alexandria database"}, "values": {"unscreened_plasma_energy_of_free_electrons_eV": 3.04, "least_unscreened_plasma_energy_over_polarisations_eV": 2.41, "polarisation_of_plasmon_and_onset": "along a", "lowest_plasmon_eV": 15.43, "interband_onset_eV": null, "reflectance_percent": {"450 nm": 53, "550 nm": 53, "633 nm": 52, "650 nm": 52}, "permittivity_at_633_nm": {"ε1": 5.7, "ε2": 22}, "interband_ε2": {"0.5 eV": 29, "0.75 eV": 34, "1 eV": 32, "1.25 eV": 27, "1.5 eV": 22, "2 eV": 22, "3 eV": 15, "5 eV": 7.1}, "colour_CIELAB": {"L*": 78, "a*": 0, "b*": 0, "C*": 0}, "sunlight_absorbed_by_an_opaque_piece_percent": 46, "daylight_through_a_10_nm_film_percent": 21, "width_of_hyperbolic_range_eV": 0.0, "absorption_of_a_small_sphere_in_water_um2_per_um3": {"400 to 700 nm": 14, "700 to 1350 nm": 4.5}, "mean_interband_ε2_from_800_to_2500_nm": 29}, "ground_state": {"method": "r²SCAN", "program": "dft", "energy_above_hull_meV_per_atom": 11, "magnetic_order": "none"}, "notes_on_the_results": {"notes": ["The free electrons' plasma energy is 3.04 eV (3.8 along a, 2.8 along b and 2.4 along c). The plasmon is given for light polarised along a, where the crystal conducts best. That polarisation's ε₁ first rises through zero at 0.49 eV, but with an ε₂ of 58 that is too damped to count as a plasmon. The lowest zero that is sharp, or has little loss, is the plasmon at 15.43 eV.", "Up to 8 eV, the mean ε₂ of the transitions between bands has a local peak of 34 at 0.8 eV. For light polarised along a, the ε₂ of the transitions between bands is already over 1 at 0.3 eV, the lowest energy that is looked at, so no onset is given. A clear window, in which it stays under 1 just above the plasmon, is looked for only where the plasmon lies under 5 eV.", "At 633 nm, by axis, ε is −0.66 + 21i along a, 8.1 + 23i along b and 9.7 + 20i along c. Depending on the polarisation, it reflects 55% along a, 52% along b and 49% along c, a contrast of 6 points.", "The absorption of a small sphere of it in water has no strong, clear peak between 0.5 and 5 eV, but rises to 64 μm² per μm³ by 5 eV. The sphere's plasmon needs ε₁ near −3.5 and a small ε₂.", "From 0.81 eV to 2.84 eV, ε₁ is negative for one polarisation and positive for another, and that is the widest of several such stretches. But to count as hyperbolic it has to be larger in size than ε₂ in both, and no such range is 0.05 eV wide. Within that stretch it comes nearest at 1.24 eV, where ε is −8.5 + 32i along a, 14 + 23i along b and 11 + 29i along c.", "The remaining notes are on the crystal's structure and ground state.", "Another structure of this formula, one built by analogy with a form of Zr₄O, in space group R-3, lies 8 meV per atom below the crystal."]}, "run_times": {"this_property": ["r²SCAN single point with independent-particle optics (10 atoms, 7×7×7 k-mesh, 94 empty bands): 50 min on 4 vCPUs (AMD EPYC)."]}}